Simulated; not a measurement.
{"formula": "BiAuBr6", "space_group": "P-1", "property": "Bader charges", "method": {"name": "r²SCAN+rVV10, with Bader's analysis of the density", "program": "our DFT code", "known_error": "In our tests on over 100 crystals, our DFT code's and VASP's mean charges of an element differed by 0.01 e in the median, and by about 0.3 e at most, in perchlorates, where our DFT code's match a calculation with all the electrons."}, "notes": ["Sites are numbered by element in the order of the structure's list, and are given only where an element's atoms differ by 0.05 e or more.", "A Bader charge is not an oxidation state: in a salt it's usually smaller, and in an alloy it also counts how the atoms share the space.", "Our own script averages the atoms' charges, and gives any maximum of the density on a bond between two like atoms of a non-metal or metalloid to those atoms.", "The values leave out spin–orbit coupling.", "The remaining notes are on the crystal's structure and ground state.", "In our tests on compounds of Rh, Ir, Pd, Pt or Au with oxygen or a halogen, the gap in r²SCAN+rVV10 was typically 30 to 50% narrower than HSE06's, which may itself be too wide."], "values": {"mean_charges_e": {"Bi": 1.54, "Au": 0.54, "Br": -0.35}, "charges_of_unlike_sites_e": {"Br1": -0.51, "Br2": -0.26, "Br3": -0.27, "Br4": -0.26, "Br5": -0.48, "Br6": -0.27, "Br7": -0.28, "Br8": -0.5, "Br9": -0.28, "Br10": -0.28, "Br11": -0.28, "Br12": -0.49}, "mean_basin_volumes_Å3": {"Bi": 21.3, "Au": 23.0, "Br": 33.9}}, "structure": {"cell": {"a": 7.29, "b": 10.613, "c": 14.417, "alpha": 105.41, "beta": 94.13, "gamma": 110.01}, "sites": [["Bi", "2i", 0.0249, 0.6872, 0.1303], ["Bi", "2i", 0.406, 0.0768, 0.3797], ["Au", "1a", 0, 0, 0], ["Au", "1h", 0.5, 0.5, 0.5], ["Au", "2i", 0.3004, 0.6349, 0.766], ["Br", "2i", 0.0086, 0.9425, 0.2772], ["Br", "2i", 0.047, 0.4693, 0.2198], ["Br", "2i", 0.2168, 0.2857, 0.4893], ["Br", "2i", 0.242, 0.8965, 0.0309], ["Br", "2i", 0.2427, 0.9535, 0.5176], ["Br", "2i", 0.2471, 0.8441, 0.7507], ["Br", "2i", 0.263, 0.1987, 0.9736], ["Br", "2i", 0.2697, 0.5637, 0.0209], ["Br", "2i", 0.2776, 0.6266, 0.4953], ["Br", "2i", 0.3474, 0.4197, 0.7741], ["Br", "2i", 0.3528, 0.2584, 0.2471], ["Br", "2i", 0.4087, 0.8157, 0.2599]], "relaxed_in": "r²SCAN+rVV10", "starting_structure": "a measured one from the Crystallography Open Database"}, "ground_state": {"method": "r²SCAN+rVV10", "program": "our DFT code", "energy_above_hull_meV_per_atom": 0, "magnetic_order": "none"}, "run_times": {"this_property": ["Our DFT code, r²SCAN+rVV10 single point with Bader charges (32 atoms, 60 k-points): 53 s on 16 vCPUs (AMD EPYC)."]}}